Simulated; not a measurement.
{"formula": "Ra2YbPuO6", "space_group": "Fm-3m", "property": "a calculation that gave no result", "of": {"calculation": "the spins' linear response", "settings": {"transition": "Néel", "functional": "r2SCAN"}}, "method": {"name": "the spins' linear response, for the crystal as relaxed in r²SCAN+U (U = 1 eV on Pu)", "program": "dft"}, "notes": ["The remaining notes are on the crystal's structure and ground state.", "Nearly all the compounds of Ra from which the hull is built are copies of like elements' compounds, so a missing competing phase is likelier than usual.", "r²SCAN binds trivalent Yb too weakly, by about 0.6 eV for each Yb atom beyond its usual error, and divalent YbCl₂ by 0.4, in our tests against measurement. It also puts Yb's filled 4f levels too high, which narrows the gap of a compound of divalent Yb or closes it.", "Beside the open 4f shell of trivalent Ce, Eu or Yb, the gap in r²SCAN+U usually opens at the 4f levels, and was 4 to 8 times too narrow in our tests on five oxides.", "r²SCAN+U can choose the wrong magnetic order, or give one to a crystal that really has none."], "caution": "The crystal's structure or ground state is in some doubt; see the notes after the results.", "structure": {"cell": {"a": 8.717}, "sites": [["Ra", "8c", 0.25, 0.25, 0.25], ["Yb", "4a", 0, 0, 0], ["Pu", "4b", 0.5, 0.5, 0.5], ["O", "24e", 0.2543, 0, 0]], "relaxed_in": "r²SCAN+U (U = 1 eV on Pu)", "starting_structure": "a guess, made by putting other elements into another crystal's structure, with its cell estimated from like compounds, by learned potentials and a fit to DFT's volumes"}, "ground_state": {"method": "r²SCAN+U", "program": "dft", "energy_above_hull_meV_per_atom": 0, "magnetic_order": "antiferromagnetic"}, "notes_on_the_results": {"notes": ["The calculation in r²SCAN gave no ordering temperature. The response leaves out the U with which the crystal was relaxed. In this calculation the order doesn't hold, since some of its spins turn over or die, so there are no values.", "The remaining notes are on the crystal's structure and ground state.", "The ground state's moments on plutonium are the spins alone, without the orbital moments that spin–orbit coupling brings. The real moments on plutonium, and their order, may be quite different, or they may vanish."]}, "run_times": {"this_calculation": ["r²SCAN single point (20 atoms, 48 k-points, spin-polarised, light settings): 13 min on 16 vCPUs (Intel Xeon)."]}}